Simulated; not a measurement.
{"formula": "Ta3Te4Se2", "space_group": "P3m1", "property": "plasma frequency and Fermi velocity", "method": {"name": "r²SCAN+rVV10", "program": "The DFT code and BoltzTraP2 26.3.1", "known_error": "In our tests on 28 metals, its plasma frequencies missed the measured ones by 13% in the median and were mostly too high, most of all in the magnets Fe and FeSn, at 1.7 and 2.6 times the measured."}, "notes": ["BoltzTraP2 interpolated the bands from 147 irreducible k-points. The sums over the Fermi surface are at 300 K, without spin–orbit coupling. The plasma frequency is Drude's, unscreened. All electrons are taken to have one mean free path λ, which isn't calculated. Correlations that make electrons heavier are left out.", "These are the figures of the magnetic order that is given, and can change much with that order.", "The remaining notes are on the crystal's structure and ground state.", "The magnetic orders were compared without spin–orbit coupling, which is strong on Ta, and can change which is lowest.", "r²SCAN+rVV10 can give a metal moments that are too large, or that the real one lacks, and can choose the wrong order."], "caution": "Some of these results are doubtful; see the notes after them.", "values": {"plasma_frequency_eV": 1.82, "rms_fermi_velocity_1e5_m_per_s": 2.84, "resistivity_times_mean_free_path_1e-16_ohm_m2": 44.5, "lowest_plasma_frequency_eV": 0.12, "highest_plasma_frequency_eV": 2.22, "resistivity_times_mean_free_path_along_best_axis_1e-16_ohm_m2": 29.7, "resistivity_times_mean_free_path_along_worst_axis_1e-16_ohm_m2": null}, "structure": {"cell": {"a": 3.599, "c": 21.289}, "sites": [["Ta", "1a", 0, 0, 0], ["Ta", "1a", 0, 0, 0.3472], ["Ta", "1b", "1/3", "2/3", 0.6654], ["Te", "1a", 0, 0, 0.5784], ["Te", "1a", 0, 0, 0.7524], ["Te", "1b", "1/3", "2/3", 0.0871], ["Te", "1b", "1/3", "2/3", 0.9131], ["Se", "1b", "1/3", "2/3", 0.271], ["Se", "1b", "1/3", "2/3", 0.4234]], "relaxed_in": "r²SCAN+rVV10", "starting_structure": "a calculated one from the Alexandria database"}, "ground_state": {"method": "r²SCAN+rVV10", "program": "dft", "energy_above_hull_meV_per_atom": 50, "magnetic_order": "antiferromagnetic", "kind_of_order_is_decided_in_this_method": false}, "notes_on_the_results": {"notes": ["The plasma frequency is 2.22 eV in the ab plane and 0.12 along c, with a root mean square of 1.82. On their own k-mesh, these sums have 0.42 states per eV and atom at the Fermi level.", "The resistivity times λ is 29.7 × 10⁻¹⁶ Ω m² in the ab plane and 7500 along c, with a harmonic mean of 44.5. A product of over 999 isn't given as a value, since it is only rough, and the k-mesh's noise can make it far too low.", "A plasma frequency under 0.2 eV may be mostly the k-mesh's noise.", "The remaining notes are on the crystal's structure and ground state.", "Another structure of this formula, one from our own calculations in space group Cm, lies 50 meV per atom below the crystal.", "The magnetic order is undecided, since the lowest states are too close to rank with confidence.", "Spin–orbit coupling takes the ground state's density of states at the Fermi level from 0.41 to 0.70 per eV per atom. So large a change may come from a sharp peak, and is then unreliable."]}, "run_times": {"this_property": ["r²SCAN+rVV10 single point with band energies, 5 runs (18 atoms, 225 k-points, spin-polarised): from 56 s (bands at 27 k-points) to 5.2 min (bands at 320 k-points) on 16 vCPUs, summing to 12 min.", "BoltzTraP2, band interpolation and Boltzmann transport, 3 runs (18 atoms, 28 bands): from 6 s (27 irreducible k-points) to 6 s (147 irreducible k-points) on 4 vCPUs (AMD EPYC), summing to 18 s.", "Together these used 3.2 vCPU-hours."]}}